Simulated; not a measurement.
{"formula": "Ti4Nb2C3Sb3", "space_group": "C2/c", "property": "plasma frequency and Fermi velocity", "method": {"name": "r²SCAN", "program": "The DFT code and BoltzTraP2 26.3.1", "known_error": "In our tests on 28 metals, its plasma frequencies missed the measured ones by 13% in the median and were mostly too high, most of all in the magnets Fe and FeSn, at 1.7 and 2.6 times the measured."}, "notes": ["BoltzTraP2 interpolated the bands from 3427 irreducible k-points. The sums over the Fermi surface are at 300 K, without spin–orbit coupling. The plasma frequency is Drude's, unscreened. All electrons are taken to have one mean free path λ, which isn't calculated. Correlations that make electrons heavier are left out."], "structure": {"cell": {"a": 9.905, "b": 5.73, "c": 13.339, "beta": 104.33}, "sites": [["Ti", "8f", 0.1109, 0.082, 0.083], ["Ti", "8f", 0.2217, 0.0841, 0.4171], ["Nb", "8f", 0.056, 0.4164, 0.9169], ["C", "4c", 0.25, 0.25, 0], ["C", "8f", 0.0857, 0.243, 0.5001], ["Sb", "4e", 0, 0.9229, 0.25], ["Sb", "8f", 0.1701, 0.4131, 0.2502]], "relaxed_in": "r²SCAN", "starting_structure": "a calculated one from the Open Quantum Materials Database"}, "values": {"plasma_frequency_eV": 3.45, "rms_fermi_velocity_1e5_m_per_s": 3.62, "resistivity_times_mean_free_path_1e-16_ohm_m2": 16.3, "lowest_plasma_frequency_eV": 3.01, "highest_plasma_frequency_eV": 3.71, "resistivity_times_mean_free_path_along_best_axis_1e-16_ohm_m2": 14.2, "resistivity_times_mean_free_path_along_worst_axis_1e-16_ohm_m2": 21.8}, "ground_state": {"method": "r²SCAN", "program": "dft", "energy_above_hull_meV_per_atom": 20, "magnetic_order": "none"}, "notes_on_the_results": {"notes": ["The plasma frequency is 3.71 eV at 4° from a, 3.59 along b and 3.01 at 4° from the normal to the ab plane, with a root mean square of 3.45. On their own k-mesh, these sums have 0.53 states per eV and atom at the Fermi level.", "The resistivity times λ is 14.2 × 10⁻¹⁶ Ω m² at 3° from a, 14.9 along b and 21.8 at 3° from the normal to the ab plane, with a harmonic mean of 16.3."]}, "run_times": {"this_property": ["r²SCAN single point with band energies, 13 runs (24 atoms, 144 k-points): from 23 s (bands at 57 k-points) to 1.7 min (bands at 857 k-points) on 16 vCPUs, summing to 15 min.", "BoltzTraP2, band interpolation and Boltzmann transport, 4 runs (24 atoms, 12 bands): from 4 s (57 irreducible k-points) to 9 s (1,248 irreducible k-points) on 4 vCPUs (AMD EPYC), summing to 24 s.", "BoltzTraP2, band interpolation and Boltzmann transport (24 atoms, 12 bands, 3,427 irreducible k-points): 29 s on 32 vCPUs (Intel Xeon).", "Together these used 4.3 vCPU-hours."]}}